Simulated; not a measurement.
{"formula": "Ag2SbAsS4", "space_group": "Imma", "property": "plasma frequency and Fermi velocity", "method": {"name": "r²SCAN", "program": "The DFT code and BoltzTraP2 26.3.1", "known_error": "In our tests on 28 metals, its plasma frequencies missed the measured ones by 13% in the median and were mostly too high, most of all in the magnets Fe and FeSn, at 1.7 and 2.6 times the measured."}, "notes": ["BoltzTraP2 interpolated the bands from 280 irreducible k-points. The sums over the Fermi surface are at 300 K, without spin–orbit coupling. The plasma frequency is Drude's, unscreened. All electrons are taken to have one mean free path λ, which isn't calculated. Correlations that make electrons heavier are left out.", "The remaining notes are on the crystal's structure and ground state.", "r²SCAN puts Cu's and Ag's filled d levels too high, so such a compound's gap is typically 0.6 to 1.1 eV too narrow, and can close."], "caution": "Some of these results are doubtful; see the notes after them.", "values": {"plasma_frequency_eV": 0.46, "rms_fermi_velocity_1e5_m_per_s": 2.62, "resistivity_times_mean_free_path_1e-16_ohm_m2": 662, "lowest_plasma_frequency_eV": 0.35, "highest_plasma_frequency_eV": 0.59, "resistivity_times_mean_free_path_along_best_axis_1e-16_ohm_m2": 435, "resistivity_times_mean_free_path_along_worst_axis_1e-16_ohm_m2": null}, "structure": {"cell": {"a": 7.609, "b": 7.797, "c": 10.854}, "sites": [["Ag", "4a", 0, 0, 0], ["Ag", "4c", 0.25, 0.25, 0.25], ["Sb", "4b", 0, 0, 0.5], ["As", "4d", 0.25, 0.25, 0.75], ["S", "8h", 0, 0.0155, 0.7517], ["S", "8i", 0.2476, 0.25, 0.9935]], "relaxed_in": "r²SCAN", "starting_structure": "a calculated one from the Alexandria database"}, "ground_state": {"method": "r²SCAN", "program": "dft", "energy_above_hull_meV_per_atom": 104, "magnetic_order": "none"}, "notes_on_the_results": {"notes": ["The plasma frequency is 0.59 eV along c, 0.40 along b and 0.35 along a, with a root mean square of 0.46. On their own k-mesh, these sums have 0.024 states per eV and atom at the Fermi level.", "The resistivity times λ is 435 × 10⁻¹⁶ Ω m² along c, 787 along b and 1000 along a, with a harmonic mean of 662. A product of over 999 isn't given as a value, since it is only rough, and the k-mesh's noise can make it far too low.", "In this method it has few carriers, whose number rests on a slight overlap of the bands, so these figures are only rough."]}, "run_times": {"this_property": ["r²SCAN single point with band energies, 5 runs (16 atoms, 5×5×5 k-mesh): from 12 s (bands at 46 k-points) to 31 s (bands at 320 k-points) on 16 vCPUs (AMD EPYC), summing to 1.9 min.", "BoltzTraP2, band interpolation and Boltzmann transport, 3 runs (16 atoms, 4 bands): from 2 s (46 irreducible k-points) to 2 s (280 irreducible k-points) on 4 vCPUs (AMD EPYC), summing to 6 s.", "Together these used 31 vCPU-minutes."]}}